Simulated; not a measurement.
{"formula": "BaNb2O6", "space_group": "Pbam", "property": "point defect", "of": {"defect": "F on O's site", "site": ["O", "4g", 0.0925, 0.3483, 0]}, "method": {"name": "r²SCAN supercell at one k-point, searched from several starting structures in PBEsol, relaxed in VASP, given its energies by single points in our DFT code, corrected for its size, and set against HSE06's band edges", "program": "VASP 6.6.1 for the supercells' structures, with our DFT code for their energies, our DFT code for the band edges and the permittivity, and pydefect 0.10.1 for the correction", "known_error": "Twenty donors' levels were 0.15 eV from measured ones on average, but the seven deeper than 0.1 eV were 0.4 off and the worst 1.4; formation energies were 0.5 eV off for Schottky and Frenkel pairs, nearly all in halides, and a like calculation of neutral oxygen vacancies was 0.8 eV off. All those tests but the oxygen vacancies' had VASP's energies for the supercells, and not our DFT code's. The cells weren't relaxed again in our DFT code, which would usually change the energies only slightly."}, "notes": ["Only the nearest neighbours are listed, so longer bonds may be left out. In such a compound of Nb, HSE06's gap may be too wide as well as too narrow, and the levels' depths err with it. The edges' error also passes into the formation energies of charged states, and of those with a shallow or localised carrier.", "The remaining notes are on the crystal's structure and ground state.", "A measured crystal that otherwise matches it is reported with a distortion to a lower symmetry, which the calculated one lacks.", "In a wide-gap oxide of Ti, V, Nb, Ta, Mo or W, the gap in r²SCAN is typically 0 to 15% below the measured edge of absorption, by our tests."], "caution": "Some of these results are doubtful; see the notes after them.", "values": {"host_band_gap_eV": 4.08, "stable_charges": [1, 0], "further_charges_may_be_stable": true, "transition_levels": [{"charges": "+1/0", "above_valence_band_eV": null, "below_conduction_band_eV": null}], "formation_energy_with_fermi_level_at_valence_band_top_eV": {"+1": -3.3, "0": null}, "formation_energy_with_fermi_level_in_mid_gap_eV": -1.26, "growth_for_these_energies": {"favours_the_defect": "most", "chemical_potentials_from_elements_at_0_K_eV": {"F": -4.1, "O": -3.47}, "in_equilibrium_with": ["solid BaF₂ from the Materials Project", "solid Nb₁₂O₂₉ from the Materials Project", "solid Ba₂Nb₁₅O₃₂ from the Materials Project"]}}, "structure": {"cell": {"a": 6.13, "b": 10.47, "c": 3.897}, "sites": [["Ba", "2a", 0, 0, 0], ["Nb", "4h", 0.0447, 0.3483, 0.5], ["O", "4g", 0.0925, 0.3483, 0], ["O", "4h", 0.1136, 0.8048, 0.5], ["O", "4h", 0.1955, 0.5397, 0.5]], "relaxed_in": "r²SCAN", "starting_structure": "a measured one from the Crystallography Open Database"}, "ground_state": {"method": "r²SCAN", "program": "our DFT code", "energy_above_hull_meV_per_atom": 0, "magnetic_order": "none"}, "notes_on_the_results": {"notes": ["Charges from +1 to −1 were calculated, in a supercell of 72 atoms whose images lie 9.9 Å apart. There, at one mean-value k-point, away from Γ, VASP relaxed nine defect structures with PBEsol, and then, with r²SCAN, the best at each charge that the defect held. A relaxation stops, often at its first step in the second functional, once it is predicted to gain under 4 meV more in the first or 8 meV in the second, and that gain is counted. One that runs out of steps may have up to 50 meV left. The size correction (after Kumagai and Oba) uses a static permittivity of 17 to over 200 by axis. Of three sites it is on the one that is lowest at a charge of +1, by 0.03 and 0.14 eV in PBEsol. Its other charges were started only there, and on another site its levels may differ.", "Aligned by the mean electrostatic potential, HSE06's valence-band top lies 0.71 eV below r²SCAN's, and its conduction-band bottom 0.34 eV above r²SCAN's, whose gap is 3.04 eV with the supercell's settings. Unless it is said below, a deep level stays put while those edges move, so its depth changes by that edge's shift.", "The formation energies and levels are from single points in our DFT code with r²SCAN, at the same k-point, on the structures that VASP relaxed: the perfect cell's and the defect's at a charge of +1. The elements' energies are our DFT code's too, as the chemical potentials are. The structures, the spins, the orbitals that decide which states count, the trapped electron's binding and the band masses are VASP's. So are r²SCAN's own gap and band edges above.", "The level (+1/0) isn't settled: at a charge of 0, the search for a trapped electron found only one that has at most a quarter of its orbital on any one atom, and whose depth this method can't give. Such a carrier can still be a small polaron that one atom shares with its neighbours. By r²SCAN or r²SCAN+rVV10, with the self-interaction taken out, most that we examined had over two thirds of their orbital on seven atoms. It isn't known whether the defect can turn negative.", "At a charge of +1, it has 2 Nb at 2.11 Å and 1 Ba at 2.98 Å, where O had 2 Nb at 1.97 Å and 1 Ba at 2.96 Å.", "These further numbers aren't settled. At a charge of 0 the search for a trapped electron found one that is bound by 0.32 eV, but only 20% of it lies on its leading atom. The distortion that traps the electron costs 0.55 eV, so that its light would peak at 3.20 eV.", "These numbers aren't settled, and are only for information. With the Fermi level at the valence-band top, the formation energy came out at 0.78 eV or less at a charge of 0. A bound isn't a run's energy, but that of the next charge with a weakly bound carrier added.", "F₂ and O₂ are taken as no richer than at 1000 K and 1 bar, and all else is at 0 K. With the Fermi level less than 3.30 eV above the valence-band top its energy is below zero, so it would form until it had pushed the Fermi level back.", "The remaining notes are on the crystal's structure and ground state.", "The crystal's relaxation began in space group P2_1/c with 18 atoms in the primitive cell, and ended within 0.03 Å of the higher symmetry of space group Pbam."]}, "run_times": {"this_property": ["Our DFT code, r²SCAN single point, 3 runs: from 12 s (18 atoms, 36 k-points) to 15 s (72 atoms, 1 k-point, charged cell) on 4 vCPUs, summing to 41 s.", "Our DFT code, r²SCAN single point (18 atoms, 150 k-points): 9 s on 16 vCPUs (AMD EPYC).", "Our DFT code, HSE06 single point with band energies (18 atoms, 30 k-points, bands at 3 k-points): 81 s on 16 vCPUs (Intel Xeon).", "Our DFT code, r²SCAN single point with band energies (18 atoms, 84 k-points, bands at 4 k-points): 15 s on 4 vCPUs (AMD EPYC).", "Our DFT code, r²SCAN DFPT Γ-point phonons, permittivity and Born charges with their ground state (18 atoms, 36 k-points, 36-point k-mesh for the density and further k-points of its own for the field's response): 37 s on 16 vCPUs (AMD EPYC).", "Our DFT code, r²SCAN DFPT Γ-point phonons with their ground state (18 atoms, 150 k-points): 2.1 min on 16 vCPUs (Intel Xeon).", "pydefect, finite-size charge corrections, 11 runs: 2 to 6 s each on 4 vCPUs, summing to 37 s.", "Its runs, timed or not, include those on the perfect crystal, and any on an element, but not those behind its hull of competing phases."]}}